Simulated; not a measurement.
{"formula": "CrFe2Ir", "space_group": "I-4m2", "property": "magnetic moments under pressure", "method": {"name": "r²SCAN, from cells of slightly less and more volume with the shape and atoms relaxed, at 0 K", "program": "dft", "known_error": "In our tests of r²SCAN on three strongly magnetic metals, the net moment's fall with pressure was within 12% of the measured one in two of them, but three times too small in YFe₂, and in 29 crystals whose d ln m/d ln V was 1 or more, another meta-GGA found no magnetic order in half, and typically differed by a factor of two in the rest."}, "notes": ["The values leave out spin–orbit coupling.", "The remaining notes are on the crystal's structure and ground state.", "r²SCAN puts the magnetic metals Cr, Fe and Co too low in energy beside many of their compounds, so one that has been made can seem unstable, most of all where that element is among its competing phases.", "r²SCAN can give a metal moments that are too large, or that the real one lacks, and can choose the wrong order."], "values": {"log_moment_slope_with_log_volume": 1.05, "hydrostatic_bulk_modulus_GPa": 177}, "structure": {"cell": {"a": 3.703, "c": 7.572}, "sites": [["Cr", "2a", 0, 0, 0], ["Fe", "2b", 0, 0, 0.5], ["Fe", "2c", 0, 0.5, 0.25], ["Ir", "2d", 0, 0.5, 0.75]], "relaxed_in": "r²SCAN", "starting_structure": "a calculated one from the Alexandria database"}, "ground_state": {"method": "r²SCAN", "program": "dft", "energy_above_hull_meV_per_atom": 62, "magnetic_order": "ferrimagnetic"}, "notes_on_the_results": {"notes": ["With 2% less and more volume (steps of 0.02 in ln V), and the shape and atoms relaxed, in the same magnetic order, the pressure changes by +3.71 and −3.39 GPa, which is a bulk modulus of 177 GPa. Each 1% of volume changes a by 0.34% and c by 0.32%.", "The integral of the spin density's size, which is 2.42 μB per atom, changes by −2.13% when squeezed and by +2.06% when stretched, so d ln m/d ln V is 1.05. The net moment changes by −0.011 and +0.008 μB per formula unit."]}, "run_times": {"this_property": ["r²SCAN relaxation in a fixed cell, 7 runs (4 atoms, 3,888 k-points, spin-polarised, 1 step): 10 to 22 s each on 16 vCPUs, summing to 2.1 min."]}}